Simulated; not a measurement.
{"formula": "Cs2Ga6Ge3Te14", "space_group": "P-3m1", "property": "band gap", "method": {"name": "HSE06, without phonons or spin–orbit coupling, but for the values that name the coupling", "program": "dft", "known_error": "In our tests on 27 semiconductors to which it gave under 1 eV, HSE06 missed the measured gap by 0.2 eV on average."}, "notes": ["The change that spin–orbit coupling makes to the gap is from HSE06 made self-consistent with it."], "structure": {"cell": {"a": 8.272, "c": 14.318}, "sites": [["Cs", "2d", "1/3", "2/3", 0.3641], ["Ga", "6i", 0.162, 0.838, 0.8055], ["Ge", "1a", 0, 0, 0], ["Ge", "2c", 0, 0, 0.4151], ["Te", "2d", "1/3", "2/3", 0.8788], ["Te", "6i", 0.1726, 0.8274, 0.1206], ["Te", "6i", 0.1756, 0.8244, 0.6241]], "relaxed_in": "r²SCAN+rVV10", "starting_structure": "a measured one from the Crystallography Open Database"}, "values": {"band_gap_eV": 0.99, "gap_type": "indirect", "valence_top_at": "K", "conduction_bottom_at": "Γ", "least_direct_gap_eV": 1.24, "least_direct_gap_at": "Γ", "band_gap_with_spin_orbit_eV": 0.98, "least_direct_gap_with_spin_orbit_eV": 1.18}, "ground_state": {"method": "r²SCAN+rVV10", "program": "dft", "energy_above_hull_meV_per_atom": 0, "band_gap_eV": 0.65, "band_gap_with_spin_orbit_eV": 0.64, "magnetic_order": "none"}, "run_times": {"this_property": ["HSE06 single point with band energies (25 atoms, 18 k-points, bands at 2 k-points): 39 s on 32 vCPUs (AMD EPYC).", "HSE06 single point (25 atoms, 9 k-points): 23 s on 16 vCPUs (Intel Xeon).", "HSE06+SOC single point (25 atoms, 9 k-points): 3.5 min on 32 vCPUs (Intel Xeon).", "Together these used 2.3 vCPU-hours."]}}